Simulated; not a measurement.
{"formula": "FeIn2O4", "space_group": "I4_1/amd", "property": "lattice thermal conductivity", "of": {"temperature_K": 600}, "method": {"name": "the phonons' Boltzmann equation with three-phonon, four-phonon and isotope scattering but none by spins, and wave-like tunnelling between branches, on forces from r²SCAN+U", "program": "The DFT code, phono3py 4.13 and FourPhonon 1.3, with our own scripts for the force constants", "known_error": "In our test of r²SCAN near 300 K on 7 crystals with such strongly damped phonons, it was typically a factor of 1.4 from the measured value, and mostly too low. None of those was a metal or a magnet, or held hydrogen."}, "notes": ["The crystal is taken as perfectly ordered, and any mixing of its elements on one kind of site, as in a solid solution, would usually lower the conductivity, and greatly if their masses differ widely.", "The conductivity is a mean over directions, for the perfect lattice as it is at 0 K, whether or not that survives to this temperature.", "The force constants were fitted to the forces in 72 randomly displaced supercells, with Born charges found by perturbation theory with PBEsol+U, on the crystal as relaxed in that, with a U of 3.5 eV on Fe.", "The forces are those of the antiferromagnetic state that was calculated, at 0 K. Heat that the spins carry is left out, and so is their scattering of phonons. That scattering would lower the lattice's part, above all where the spins are disordered. In our test at 300 K, MnF₂, MnO and MnTe, and NiO and Fe₂O₃ with a U, came out at 0.7 to 1.4 times their measured conductivities, but Cr₂O₃ at 3.4 times.", "The strongest bonds set the cubic forces' share, which says little of a loosely held atom.", "The carriers' medians are weighted by the heat that each mode carries, and that of the free path needn't be the product of the other two. These medians follow whichever modes still carry the heat, so more scattering can raise them.", "Branches are counted from the lowest at each wavevector.", "The phonons' mesh has 490 wavevectors, and a listed mode's share of the heat is that of all its equivalent wavevectors together. The modes nearest Γ also stand for the longer waves that the mesh misses, so their shares, and those of the lowest frequencies, depend on the mesh. The four-phonon rates are sampled at random, so the lifetime and share of a mode that is scattered mostly that way can be far off.", "Tunnelling between branches is in the conductivity, and is left out of the shares of the heat and of the medians.", "The heat capacity and the diffusivity too are the vibrations' alone.", "Wavevectors q are in the reciprocal axes of the conventional cell.", "The remaining notes are on the crystal's structure and ground state.", "In our tests on oxides, the gap in r²SCAN with a U missed measured ones by 0.5 eV on average, and was about as often too wide as too narrow.", "r²SCAN+U can choose the wrong magnetic order, or give one to a crystal that really has none."], "caution": "Some of these results are doubtful; see the notes after them.", "structure": {"origin_choice": 2, "cell": {"a": 6.308, "c": 9.142}, "sites": [["Fe", "4a", 0, 0.75, 0.125], ["In", "8d", 0, 0, 0.5], ["O", "16h", 0, 0.0119, 0.261]], "relaxed_in": "r²SCAN+U (U = 2.5 eV on Fe)", "starting_structure": "a calculated one from the Open Quantum Materials Database"}, "values": {"conductivity_W_per_m_K": 4.9, "conductivity_by_axis_W_per_m_K": {"a": 4.8, "b": 4.8, "c": 4.9}, "isotopically_pure_conductivity_W_per_m_K": 4.9, "conductivity_in_100_nm_grains_W_per_m_K": 3.2, "conductivity_by_axis_within_one_100_nm_grain_W_per_m_K": {"a": 3.3, "b": 3.3, "c": 3.2}, "frequency_below_which_heat_is_carried_in_100_nm_grains_cm-1": {"50%": 65, "90%": 195}, "percent_of_heat_by_the_lowest_three_branches_in_100_nm_grains": 67, "lattice_thermal_diffusivity_mm2_per_s": 1.6, "isochoric_heat_capacity_MJ_per_m3_K": 3.01, "heat_carriers": {"median_free_path_nm": 46, "median_speed_km_per_s": 3.0, "median_lifetime_ps": 13, "percent_of_heat_capacity_that_carries_half_the_heat": 0.38}, "frequency_below_which_heat_is_carried_cm-1": {"50%": 51, "90%": 154}, "percent_of_heat_by_frequency_cm-1": {"0 to 25": 18, "25 to 50": 31, "50 to 75": 25, "75 to 100": 9, "100 to 125": 4, "125 to 150": 3, "150 to 175": 3, "175 to 200": 1, "200 to 225": 1, "225 to 250": 1, "over 250": 5}, "percent_of_heat_by_branch": {"1": 23, "2": 36, "3": 20, "4": 1, "5": 3, "6": 4, "7 to 42": 14}, "modes_that_carry_the_most_heat": [{"branch": 2, "at": "q = (1/7, 0, 0)", "equivalent_wavevectors": 4, "frequency_cm-1": 25, "speed_km_per_s": 3.3, "lifetime_ps": 120, "percent_of_heat": 10.0}, {"branch": 3, "at": "q = (1/7, 0, 1/5)", "equivalent_wavevectors": 8, "frequency_cm-1": 64, "speed_km_per_s": 5.8, "lifetime_ps": 13, "percent_of_heat": 6.2}, {"branch": 3, "at": "q = (1/7, 0, 0)", "equivalent_wavevectors": 4, "frequency_cm-1": 45, "speed_km_per_s": 5.8, "lifetime_ps": 19, "percent_of_heat": 5.2}, {"branch": 1, "at": "q = (0, 0, 1/5)", "equivalent_wavevectors": 2, "frequency_cm-1": 24, "speed_km_per_s": 3.1, "lifetime_ps": 93, "percent_of_heat": 3.5}, {"branch": 2, "at": "q = (0, 0, 1/5)", "equivalent_wavevectors": 2, "frequency_cm-1": 24, "speed_km_per_s": 3.1, "lifetime_ps": 93, "percent_of_heat": 3.5}, {"branch": 2, "at": "q = (1/7, 0, 1/5)", "equivalent_wavevectors": 8, "frequency_cm-1": 29, "speed_km_per_s": 2.7, "lifetime_ps": 32, "percent_of_heat": 3.2}, {"branch": 3, "at": "q = (0, 0, 1/5)", "equivalent_wavevectors": 2, "frequency_cm-1": 43, "speed_km_per_s": 5.8, "lifetime_ps": 24, "percent_of_heat": 3.1}, {"branch": 1, "at": "q = (1/7, 1/7, 0)", "equivalent_wavevectors": 4, "frequency_cm-1": 34, "speed_km_per_s": 3.0, "lifetime_ps": 45, "percent_of_heat": 2.9}], "heat_capacity_weighted_anharmonic_linewidth_percent_of_frequency": 4.7, "cubic_forces_at_classical_thermal_displacements_percent_of_harmonic": 25, "four_phonon_percent_of_heat_carrying_phonons_scattering": 17, "tunnelling_percent_of_conductivity": 12}, "ground_state": {"method": "r²SCAN+U", "program": "dft", "energy_above_hull_meV_per_atom": 36, "magnetic_order": "antiferromagnetic"}, "notes_on_the_results": {"notes": ["Those differ slightly, which adds to the error of any difference between the runs, and can by itself fail a check.", "The conductivity would be 19% higher without four-phonon scattering, and unchanged in the relaxation-time approximation.", "Our own correction for the longest sound waves, which phono3py's mesh samples poorly, gives 17% of the conductivity.", "The grains' walls are taken to scatter every phonon. The conductivity in grains includes 0.60 W/(m K) of tunnelling, which was calculated again with the walls' scattering added to the modes' widths. The values by axis within one grain include tunnelling.", "Tunnelling isn't calculated again for the mean values without four-phonon scattering and with one isotope of each element, but is held at 0.59 W/(m K).", "By the fitted force constants, the lowest optical mode at Γ is 82 cm⁻¹, with 92% of its kinetic energy on In; and the lowest mode of the waves that double the cell, at q = (1/2, 0, 1/2), is 57 cm⁻¹, moving the atoms mostly perpendicular to c, with 72% of its kinetic energy on In, 15% on O and 13% on Fe. A mode can be low because its atoms are heavy, so these shares needn't show which atom is held most loosely.", "At 600 K its phonons are strongly damped. Heat then also shifts their frequencies, which is left out, and can change the value by a third or more.", "A separate calculation of its harmonic spectrum, by frozen waves, found no imaginary mode at its own wavevectors.", "The remaining notes are on the crystal's structure and ground state.", "The lowest calculated mixture of competing phases rests on the fitted energy of Fe, with which that metal's compounds are usually off by 0.1 eV for each of its atoms, and seldom by over 0.3. Alloys and other metal-rich compounds of Fe are left out in r²SCAN+U, and one of them might lower the mixture."]}, "run_times": {"this_property": ["Drawing of randomly displaced supercells: 2 s on 4 vCPUs (AMD EPYC).", "r²SCAN+U single point, 75 runs (spin-polarised): from 51 s (42 atoms, 32 k-points) to 16 min (70 atoms, 72 k-points) on 16 vCPUs, summing to 3.1 h.", "r²SCAN+U single point, with its SCF unconverged (70 atoms, 3×3×3 k-mesh, spin-polarised): 41 min on 16 vCPUs (AMD EPYC).", "r²SCAN+U single point (70 atoms, 3×3×3 k-mesh, spin-polarised): 21 min on 32 vCPUs (Intel Xeon).", "PBEsol+U single point, 5 runs (14 atoms, spin-polarised): from 7 s (3×3×3 k-mesh, light settings) to 23 s (6×6×6 k-mesh) on 4 vCPUs (AMD EPYC), summing to 63 s.", "PBEsol+U search for the lowest filling of the orbitals, 2 runs (14 atoms, 16 k-points, spin-polarised, light settings): 5 to 14 s each on 4 vCPUs (AMD EPYC).", "PBEsol+U relaxation, 2 runs (14 atoms, spin-polarised): 10 s (200 k-points, 2 steps) and 13 s (5×5×5 k-mesh, 5 steps) on 16 vCPUs (AMD EPYC).", "PBEsol+U single point with band energies (14 atoms, 200 k-points, bands at 70 k-points, spin-polarised): 12 s on 16 vCPUs (AMD EPYC).", "PBEsol+U single point with band energies (14 atoms, 200 k-points, bands at 6 k-points, spin-polarised): 18 s on 4 vCPUs (AMD EPYC).", "PBEsol+U DFPT permittivity and Born charges with their ground state (14 atoms, 200 k-points, further k-points of its own for the field's response, spin-polarised): 1.9 min on 16 vCPUs (AMD EPYC).", "phono3py and FourPhonon, phonon Boltzmann transport with three-phonon scattering and randomly sampled four-phonon processes, after a fit of force constants to given forces (14 atoms, 490 three-phonon q-points): 2.9 min on 16 vCPUs (AMD EPYC).", "Together these used 73 vCPU-hours."]}}